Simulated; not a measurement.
{"formula": "Ca2HfTaP4", "space_group": "P2/m", "property": "electric field gradients and quadrupole couplings", "method": {"name": "r²SCAN", "program": "dft", "known_error": "In our tests on 74 crystals, 83 quadrupole couplings of various elements lay typically 10% from the measured ones, and within 25% four times in five, though small ones can be far off."}, "notes": ["The gradients are for atoms at rest. Vzz is the tensor's principal value of largest size. A coupling is the size of eQVzz/h, for the isotope's tabulated quadrupole moment Q (Stone, IAEA, INDC(NDS)-0833, 2021). A site's number counts its element's sites in the structure's order.", "Spin–orbit coupling is left out, which can move the gradients at and beside Hf and Ta. In our tests it moved some heavy elements' by next to nothing, and Bi's in Bi₂Se₃ by over half."], "caution": "Some of these results are doubtful; see the notes after them.", "values": {"sites": {"Ca1": {"Vzz_1e21_V_per_m2": -0.28, "asymmetry": 0.28, "Vzz_axis": "at 18° to its shortest bond (to P)", "isotope": "43Ca", "quadrupole_coupling_size_MHz": 0.274, "highest_NQR_line_MHz": 0.058}, "Ca2": {"Vzz_1e21_V_per_m2": -0.25, "asymmetry": 0.45, "Vzz_axis": "at 44° to its shortest bond (to P)", "isotope": "43Ca", "quadrupole_coupling_size_MHz": 0.249, "highest_NQR_line_MHz": 0.052}, "Hf": {"Vzz_1e21_V_per_m2": -8.32, "asymmetry": 0.56, "isotope": "177Hf", "quadrupole_coupling_size_MHz": 678, "highest_NQR_line_MHz": 140}, "Ta": {"Vzz_1e21_V_per_m2": -9.63, "asymmetry": 0.71, "isotope": "181Ta", "quadrupole_coupling_size_MHz": 738, "highest_NQR_line_MHz": 150}, "P1": {"Vzz_1e21_V_per_m2": -1.16, "asymmetry": 0.81}, "P2": {"Vzz_1e21_V_per_m2": -1.35, "asymmetry": 0.6}}}, "structure": {"cell": {"a": 6.495, "b": 3.743, "c": 6.926, "beta": 108.08}, "sites": [["Ca", "1a", 0, 0, 0], ["Ca", "1e", 0.5, 0.5, 0], ["Hf", "1f", 0, 0.5, 0.5], ["Ta", "1g", 0.5, 0, 0.5], ["P", "2m", 0.2467, 0, 0.721], ["P", "2n", 0.2666, 0.5, 0.2817]], "relaxed_in": "r²SCAN", "starting_structure": "a calculated one from the Alexandria database"}, "ground_state": {"method": "r²SCAN", "program": "dft", "energy_above_hull_meV_per_atom": 54, "magnetic_order": "none"}, "notes_on_the_results": {"notes": ["At Hf, Ta, P1 and P2, a coarser mesh of k-points may change the gradient by up to a quarter, or by 0.04 × 10²¹ V/m² where it is small.", "Where the asymmetry is near 1, Vzz's sign and axis say little."]}, "run_times": {"this_property": ["r²SCAN single point with electric field gradients, 2 runs (8 atoms): 15 s (1,170 k-points) and 28 s (2,420 k-points) on 16 vCPUs (AMD EPYC)."]}}